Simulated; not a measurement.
{"formula": "SrPdGe3", "space_group": "I4mm", "property": "phonon-limited electrical resistivity", "method": {"name": "Harmonic phonons and their coupling to the electrons by linear response in r²SCAN, without spin–orbit coupling, and then the Boltzmann equation, whose result our own script scales to the converged plasma energy", "program": "dft", "known_error": "In our tests it gave 0.35 to 1.6 times the measured resistivities of 37 compounds, and typically 0.85 times."}, "notes": ["The mesh of phonons stands for a supercell 13 Å wide. The electrons' smearing of 0.4 eV, with which the phonons were calculated, can hide a weak charge-density wave. For the sums over the Fermi surface, the phonons and their coupling were interpolated onto a much denser mesh.", "The resistivity that is given without an axis is the inverse of the conductivity's mean over directions, the mean free path is a mean too, and the plasma energy a root mean square.", "In our tests on 20 superconductors, λ in r²SCAN was typically 1.5 times the value inferred from experiment."], "values": {"resistivity_300K_microohm_cm": 21, "resistivity_by_axis_300K_microohm_cm": {"a": 18, "c": 34}, "resistivity_rise_300K_percent_per_K": 0.35, "resistivity_77K_microohm_cm": 3.8, "resistivity_of_8nm_wire_along_best_of_three_axes_300K_microohm_cm": 33, "current_weighted_mean_free_path_300K_nm": 7.7, "drude_lifetime_300K_fs": 8.4, "electronic_thermal_conductivity_by_wiedemann_franz_300K_W_per_m_K": 35, "plasma_energy_eV": 5.2, "plasma_energy_by_axis_eV": {"a": 5.7, "c": 4.1}, "root_mean_square_fermi_speed_1e6_m_per_s": 0.82, "states_of_both_spins_at_fermi_level_per_eV_per_atom": 0.32, "electron_phonon_coupling_lambda": 0.51, "transport_electron_phonon_coupling": 0.5, "phonon_energy_below_which_half_of_the_transport_coupling_lies_meV": 13, "phonon_energy_below_which_half_of_the_resistivity_at_77K_lies_meV": 12}, "structure": {"cell": {"a": 4.484, "c": 10.277}, "sites": [["Sr", "2a", 0, 0, 0], ["Pd", "2a", 0, 0, 0.3561], ["Ge", "2a", 0, 0, 0.6], ["Ge", "4b", 0, 0.5, 0.2451]], "relaxed_in": "r²SCAN", "starting_structure": "a calculated one from the Materials Project"}, "ground_state": {"method": "r²SCAN", "program": "dft", "energy_above_hull_meV_per_atom": 0, "magnetic_order": "none"}, "notes_on_the_results": {"notes": ["In μΩ cm, the resistivity is 1207 times the transport coupling, λ_tr, over the square of the plasma energy in eV, times 0.97 for how fully 300 K excites the phonons, and times 1.00 for the rest: the current favours the states that scatter least, and the bands change within kT of the Fermi level. The rise with temperature and the value at 77 K are by Ziman's formula, which at 77 K lay 10 to 80% above the full Boltzmann equation in our tests.", "The wire is a square one along a, the best of three directions at right angles, whose walls scatter every electron diffusely. Wires in other directions may differ: in our two tests on cubic metals, they gave up to 7% more in NiAl, and about twice as much in ReO₃.", "The mean free path isn't scaled to the converged plasma energy, and its convergence with the mesh for the Fermi surface wasn't checked. With an eighth of the points on the mesh for the Fermi surface, the resistivity comes out 1% higher, and the wire's differs by under 1%. The full mesh's density of states is within 3% of the converged one. The phonons' own mesh wasn't refined. At q = (0.5, 0, 0.5) in the reciprocal axes of the cell that is given, where a distortion would double the primitive cell, the phonons are merely interpolated, so an instability there could be missed."]}, "run_times": {"this_property": ["r²SCAN single point, 2 runs (5 atoms): 3 s (75 k-points) and 6 s (864 k-points) on 4 vCPUs (AMD EPYC).", "r²SCAN relaxation (5 atoms, 400 k-points, 2 steps): 5 s on 4 vCPUs (AMD EPYC).", "r²SCAN DFPT electron–phonon coupling with its ground state, Boltzmann resistivity and Eliashberg equations (5 atoms, 432 k-points, 16-point q-mesh, 8,192-point fine k- and q-mesh): 20 min on 60 vCPUs (Intel Xeon).", "Together these used 20 vCPU-hours."]}}